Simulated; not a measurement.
{"series": "Re on Hf in HfS₂", "what_changes": "the dopant's concentration, and with it the shape of its ordered array", "about": "These values are gathered from the members' own records, and the series may have further members that aren't given here. A pair of members is compared in the methods that have both. The methods disagree on it if two put it in opposite orders, each by more than any stated margin, and it's otherwise too close to tell if one is within that margin. Signs are counted likewise. A percentage is null where the mean size is within the margin. Agreement between methods doesn't show that they're right.", "quantities": [{"quantity": "free electrons for each dopant, with holes negative", "methods_and_checks": ["Plane-wave PAW calculations in VASP 6.6.1 (our patched build) of ordered supercells with the undoped lattice, on r²SCAN's structures (with rVV10 in a layered host), with no spin–orbit coupling. Our own script unfolds their bands onto the host's."], "members": [{"member": "2.08% of the Hf sites (3.1×10²⁰ cm⁻³)", "note": "In r²SCAN, TASK and LAK it has a moment. In r²SCAN a band edge isn't well defined. In TASK and LAK other states lie between the host's edges, so the cell's own gap is narrower.", "r²SCAN": 0.0, "TASK": 0.0, "LAK": 0.0}, {"member": "4.17% of the Hf sites (6.2×10²⁰ cm⁻³)", "note": "In r²SCAN, TASK and LAK it has a moment. In r²SCAN, TASK and LAK other states lie between the host's edges, so the cell's own gap is narrower.", "r²SCAN": 0.0, "TASK": 0.0, "LAK": 0.0}, {"member": "11.1% of the Hf sites (1.7×10²¹ cm⁻³)", "note": "In HSE06, r²SCAN, TASK and LAK it has a moment. In HSE06, r²SCAN, TASK and LAK other states lie between the host's edges, so the cell's own gap is narrower.", "HSE06": 0.0, "r²SCAN": 0.0, "TASK": 0.0, "LAK": 0.0}], "agreement": {"margin": 0.15, "all methods": {"on_each_member's_sign": {"agree": 0, "disagree": 0, "too_close_to_tell": 3}, "on_each_pair's_order": {"agree": 0, "disagree": 0, "too_close_to_tell": 3}}, "TASK against r²SCAN": {"on_each_member's_sign": {"agree": 0, "disagree": 0, "too_close_to_tell": 3}, "on_each_pair's_order": {"agree": 0, "disagree": 0, "too_close_to_tell": 3}, "mean_difference": 0.0, "mean_absolute_difference_as_percent_of_the_mean_size": null, "mean_absolute_difference_in_changes_between_members_as_percent_of_their_mean_size": null}, "LAK against r²SCAN": {"on_each_member's_sign": {"agree": 0, "disagree": 0, "too_close_to_tell": 3}, "on_each_pair's_order": {"agree": 0, "disagree": 0, "too_close_to_tell": 3}, "mean_difference": 0.0, "mean_absolute_difference_as_percent_of_the_mean_size": null, "mean_absolute_difference_in_changes_between_members_as_percent_of_their_mean_size": null}}}, {"quantity": "the gap between the cell's own filled and empty bands, at the undoped lattice, in eV", "methods_and_checks": ["Plane-wave PAW calculations in VASP 6.6.1 (our patched build) of ordered supercells with the undoped lattice, on r²SCAN's structures (with rVV10 in a layered host), with no spin–orbit coupling. Our own script unfolds their bands onto the host's. It's over the k-points that were run, and counts the dopant's own bands. It's negative where they overlap, and isn't given where the carriers are clearly free or a band is partly filled."], "members": [{"member": "2.08% of the Hf sites (3.1×10²⁰ cm⁻³)", "note": "In r²SCAN, TASK and LAK it has a moment. In r²SCAN a band edge isn't well defined. In TASK and LAK other states lie between the host's edges, so the cell's own gap is narrower.", "r²SCAN": 1.226, "TASK": 1.802, "LAK": 1.54}, {"member": "4.17% of the Hf sites (6.2×10²⁰ cm⁻³)", "note": "In r²SCAN, TASK and LAK it has a moment. In r²SCAN, TASK and LAK other states lie between the host's edges, so the cell's own gap is narrower.", "r²SCAN": 1.2, "TASK": 1.765, "LAK": 1.514}, {"member": "11.1% of the Hf sites (1.7×10²¹ cm⁻³)", "note": "In HSE06, r²SCAN, TASK and LAK it has a moment. In HSE06, r²SCAN, TASK and LAK other states lie between the host's edges, so the cell's own gap is narrower.", "HSE06": 1.623, "r²SCAN": 1.029, "TASK": 1.613, "LAK": 1.462}], "agreement": {"margin": 0.01, "all methods": {"on_each_member's_sign": {"agree": 3, "disagree": 0}, "on_each_pair's_order": {"agree": 3, "disagree": 0}}, "TASK against r²SCAN": {"on_each_member's_sign": {"agree": 3, "disagree": 0}, "on_each_pair's_order": {"agree": 3, "disagree": 0}, "mean_difference": 0.575, "mean_absolute_difference_as_percent_of_the_mean_size": 49.9, "mean_absolute_difference_in_changes_between_members_as_percent_of_their_mean_size": 9.6}, "LAK against r²SCAN": {"on_each_member's_sign": {"agree": 3, "disagree": 0}, "on_each_pair's_order": {"agree": 3, "disagree": 0}, "mean_difference": 0.354, "mean_absolute_difference_as_percent_of_the_mean_size": 30.7, "mean_absolute_difference_in_changes_between_members_as_percent_of_their_mean_size": 60.4}}}, {"quantity": "the change in the gap between the host's band edges, at the undoped lattice, in eV", "methods_and_checks": ["Plane-wave PAW calculations in VASP 6.6.1 (our patched build) of ordered supercells with the undoped lattice, on r²SCAN's structures (with rVV10 in a layered host), with no spin–orbit coupling. Our own script unfolds their bands onto the host's. None of these functionals has the carriers' dynamical screening, which narrows a real doped crystal's gap, and only the hybrid has part of their exchange. The gap's narrowing by carriers missed our check: for Si in β-Ga₂O₃ and Zn in GaAs, HSE06 gave only about 12% of that inferred from measurements, and the meta-GGAs about 5%. For 11 isovalent dopants in tetrahedral hosts and In₂O₃, HSE06's change of gap, with the lattice free, always had the measured sign, and a median error of 0.02 eV, or 18% (15 to 34% in the meta-GGAs). It missed our check on the differences between one host's dopants. The array's shape matters. For 147 dopants in two shapes of cell, scaled to one concentration, r²SCAN's change of gap differed by a median of 0.012 eV (28% of it), and for one in ten by over 0.04 eV, or more than its own size. The edges are the host's own, at a point 0.17 Å⁻¹ from Γ and at L, and each is the mean of any states that the dopant splits, at one k-point of the cell. Its own states, a split-off one or another valley may lie further into the gap."], "members": [{"member": "2.08% of the Hf sites (3.1×10²⁰ cm⁻³)", "note": "In r²SCAN, TASK and LAK it has a moment. In r²SCAN a band edge isn't well defined. In TASK and LAK other states lie between the host's edges, so the cell's own gap is narrower.", "TASK": -0.045, "LAK": -0.017}, {"member": "4.17% of the Hf sites (6.2×10²⁰ cm⁻³)", "note": "In r²SCAN, TASK and LAK it has a moment. In r²SCAN, TASK and LAK other states lie between the host's edges, so the cell's own gap is narrower.", "r²SCAN": -0.051, "TASK": -0.042, "LAK": -0.013}, {"member": "11.1% of the Hf sites (1.7×10²¹ cm⁻³)", "note": "In HSE06, r²SCAN, TASK and LAK it has a moment. In HSE06, r²SCAN, TASK and LAK other states lie between the host's edges, so the cell's own gap is narrower.", "HSE06": 0.001, "r²SCAN": -0.025, "TASK": -0.017, "LAK": 0.022}], "agreement": {"margin": 0.01, "all methods": {"on_each_member's_sign": {"agree": 2, "disagree": 1}, "on_each_pair's_order": {"agree": 2, "disagree": 0, "too_close_to_tell": 1}}, "LAK against TASK": {"on_each_member's_sign": {"agree": 2, "disagree": 1}, "on_each_pair's_order": {"agree": 2, "disagree": 0, "too_close_to_tell": 1}, "mean_difference": 0.032, "mean_absolute_difference_as_percent_of_the_mean_size": 92.3, "mean_absolute_difference_in_changes_between_members_as_percent_of_their_mean_size": 39.3}, "r²SCAN against TASK": {"on_each_member's_sign": {"agree": 2, "disagree": 0}, "on_each_pair's_order": {"agree": 1, "disagree": 0}, "mean_difference": -0.0085, "mean_absolute_difference_as_percent_of_the_mean_size": 28.8, "mean_absolute_difference_in_changes_between_members_as_percent_of_their_mean_size": 4.0}}}, {"quantity": "the change in the gap once the lattice is free, in eV", "methods_and_checks": ["Plane-wave PAW calculations in VASP 6.6.1 (our patched build) of ordered supercells with the undoped lattice, on r²SCAN's structures (with rVV10 in a layered host), with no spin–orbit coupling. Our own script unfolds their bands onto the host's. None of these functionals has the carriers' dynamical screening, which narrows a real doped crystal's gap, and only the hybrid has part of their exchange. The gap's narrowing by carriers missed our check: for Si in β-Ga₂O₃ and Zn in GaAs, HSE06 gave only about 12% of that inferred from measurements, and the meta-GGAs about 5%. For 11 isovalent dopants in tetrahedral hosts and In₂O₃, HSE06's change of gap, with the lattice free, always had the measured sign, and a median error of 0.02 eV, or 18% (15 to 34% in the meta-GGAs). It missed our check on the differences between one host's dopants. The array's shape matters. For 147 dopants in two shapes of cell, scaled to one concentration, r²SCAN's change of gap differed by a median of 0.012 eV (28% of it), and for one in ten by over 0.04 eV, or more than its own size. The edges are the host's own, at a point 0.17 Å⁻¹ from Γ and at L, and each is the mean of any states that the dopant splits, at one k-point of the cell. Its own states, a split-off one or another valley may lie further into the gap. To that is added the undoped host's change of gap, in r²SCAN+rVV10, under the strain that would free the doped cell."], "members": [{"member": "2.08% of the Hf sites (3.1×10²⁰ cm⁻³)", "note": "In r²SCAN, TASK and LAK it has a moment. In r²SCAN a band edge isn't well defined. In TASK and LAK other states lie between the host's edges, so the cell's own gap is narrower.", "TASK": -0.056, "LAK": -0.028}, {"member": "4.17% of the Hf sites (6.2×10²⁰ cm⁻³)", "note": "In r²SCAN, TASK and LAK it has a moment. In r²SCAN, TASK and LAK other states lie between the host's edges, so the cell's own gap is narrower.", "r²SCAN": -0.072, "TASK": -0.063, "LAK": -0.034}, {"member": "11.1% of the Hf sites (1.7×10²¹ cm⁻³)", "note": "In HSE06, r²SCAN, TASK and LAK it has a moment. In HSE06, r²SCAN, TASK and LAK other states lie between the host's edges, so the cell's own gap is narrower.", "HSE06": -0.05, "r²SCAN": -0.076, "TASK": -0.068, "LAK": -0.029}], "agreement": {"margin": 0.01, "all methods": {"on_each_member's_sign": {"agree": 3, "disagree": 0}, "on_each_pair's_order": {"agree": 0, "disagree": 0, "too_close_to_tell": 3}}, "LAK against TASK": {"on_each_member's_sign": {"agree": 3, "disagree": 0}, "on_each_pair's_order": {"agree": 0, "disagree": 0, "too_close_to_tell": 3}, "mean_difference": 0.032, "mean_absolute_difference_as_percent_of_the_mean_size": 51.3, "mean_absolute_difference_in_changes_between_members_as_percent_of_their_mean_size": null}, "r²SCAN against TASK": {"on_each_member's_sign": {"agree": 2, "disagree": 0}, "on_each_pair's_order": {"agree": 0, "disagree": 0, "too_close_to_tell": 1}, "mean_difference": -0.0085, "mean_absolute_difference_as_percent_of_the_mean_size": 13.0, "mean_absolute_difference_in_changes_between_members_as_percent_of_their_mean_size": null}}}, {"quantity": "the lattice's mean linear strain over the dopants' density, in Å³", "methods_and_checks": ["r²SCAN+rVV10 in VASP 6.6.1 (our patched build): the stress of an ordered supercell, relaxed at the undoped lattice, over the host's stiffness. Against measured lattices, for 17 dopants in Si, Ge, diamond, GaAs, GaSb and two oxides, the median error in the strain over the dopants' density was 0.25 Å³, or 9%, with every sign right, which passed our check. In those oxides, Nb's in SrTiO₃ was 1% too large, and Sn's in In₂O₃ 37% too small. It has no layered host."], "members": [{"member": "2.08% of the Hf sites (3.1×10²⁰ cm⁻³)", "note": "In r²SCAN, TASK and LAK it has a moment. In r²SCAN a band edge isn't well defined. In TASK and LAK other states lie between the host's edges, so the cell's own gap is narrower.", "r²SCAN+rVV10": -3.2}, {"member": "4.17% of the Hf sites (6.2×10²⁰ cm⁻³)", "note": "In r²SCAN, TASK and LAK it has a moment. In r²SCAN, TASK and LAK other states lie between the host's edges, so the cell's own gap is narrower.", "r²SCAN+rVV10": -3.21}, {"member": "11.1% of the Hf sites (1.7×10²¹ cm⁻³)", "note": "In HSE06, r²SCAN, TASK and LAK it has a moment. In HSE06, r²SCAN, TASK and LAK other states lie between the host's edges, so the cell's own gap is narrower.", "r²SCAN+rVV10": -2.98}]}, {"quantity": "the strain across c over the dopants' density, in Å³", "methods_and_checks": ["r²SCAN+rVV10 in VASP 6.6.1 (our patched build): the stress of an ordered supercell, relaxed at the undoped lattice, over the host's stiffness. Against measured lattices, for 17 dopants in Si, Ge, diamond, GaAs, GaSb and two oxides, the median error in the strain over the dopants' density was 0.25 Å³, or 9%, with every sign right, which passed our check. In those oxides, Nb's in SrTiO₃ was 1% too large, and Sn's in In₂O₃ 37% too small. It has no layered host."], "members": [{"member": "2.08% of the Hf sites (3.1×10²⁰ cm⁻³)", "note": "In r²SCAN, TASK and LAK it has a moment. In r²SCAN a band edge isn't well defined. In TASK and LAK other states lie between the host's edges, so the cell's own gap is narrower.", "r²SCAN+rVV10": -4.59}, {"member": "4.17% of the Hf sites (6.2×10²⁰ cm⁻³)", "note": "In r²SCAN, TASK and LAK it has a moment. In r²SCAN, TASK and LAK other states lie between the host's edges, so the cell's own gap is narrower.", "r²SCAN+rVV10": -4.62}, {"member": "11.1% of the Hf sites (1.7×10²¹ cm⁻³)", "note": "In HSE06, r²SCAN, TASK and LAK it has a moment. In HSE06, r²SCAN, TASK and LAK other states lie between the host's edges, so the cell's own gap is narrower.", "r²SCAN+rVV10": -4.44}]}, {"quantity": "the strain along c over the dopants' density, in Å³", "methods_and_checks": ["r²SCAN+rVV10 in VASP 6.6.1 (our patched build): the stress of an ordered supercell, relaxed at the undoped lattice, over the host's stiffness. Against measured lattices, for 17 dopants in Si, Ge, diamond, GaAs, GaSb and two oxides, the median error in the strain over the dopants' density was 0.25 Å³, or 9%, with every sign right, which passed our check. In those oxides, Nb's in SrTiO₃ was 1% too large, and Sn's in In₂O₃ 37% too small. It has no layered host."], "members": [{"member": "2.08% of the Hf sites (3.1×10²⁰ cm⁻³)", "note": "In r²SCAN, TASK and LAK it has a moment. In r²SCAN a band edge isn't well defined. In TASK and LAK other states lie between the host's edges, so the cell's own gap is narrower.", "r²SCAN+rVV10": -0.4}, {"member": "4.17% of the Hf sites (6.2×10²⁰ cm⁻³)", "note": "In r²SCAN, TASK and LAK it has a moment. In r²SCAN, TASK and LAK other states lie between the host's edges, so the cell's own gap is narrower.", "r²SCAN+rVV10": -0.38}, {"member": "11.1% of the Hf sites (1.7×10²¹ cm⁻³)", "note": "In HSE06, r²SCAN, TASK and LAK it has a moment. In HSE06, r²SCAN, TASK and LAK other states lie between the host's edges, so the cell's own gap is narrower.", "r²SCAN+rVV10": -0.07}]}]}